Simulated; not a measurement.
{"formula": "BaYFe2O5", "space_group": "P4/mmm", "property": "refractive index and optical absorption", "method": {"name": "r²SCAN+U by independent particles, moved to HSE06's gap, without excitons, local fields, phonons or spin–orbit coupling", "program": "dft", "known_error": "We have no test on magnets, and in our tests on 54 other crystals with direct gaps over 1.2 eV, it missed the refractive index measured below the gap by 3% on average."}, "notes": ["In a magnet one shift for all transitions is crude, and those within an ion's own shell, which colour many such crystals, are missing.", "The onsets share the error of HSE06's gap. In our tests on 44 magnetic insulators of 3d metals, HSE06 missed the measured gap, mostly an edge of absorption, by 0.7 eV on average, and was usually too wide.", "The remaining notes are on the crystal's structure and ground state.", "A measured crystal that otherwise matches it is reported with a distortion to a lower symmetry, which the calculated one lacks.", "In our tests on oxides, the gap in r²SCAN with a U missed measured ones by 0.5 eV on average, and was about as often too wide as too narrow.", "r²SCAN+U can choose the wrong magnetic order, or give one to a crystal that really has none."], "caution": "The crystal's structure or ground state is in some doubt; see the notes after the results.", "values": {"refractive_index_at_long_wavelengths": 2.54, "electronic_permittivity": 6.63, "refractive_index_at_589_nm": 1.87, "refractive_index_at_589_nm_by_polarisation": {"across c": 2.3, "along c": 0.99}, "birefringence_at_long_wavelengths": 0.927, "birefringence_at_589_nm": 1.312, "abbe_number": null, "onset_of_direct_absorption_at_1_per_μm_eV": 1.65, "onset_above_band_gap_eV": 0.03, "onset_of_direct_absorption_at_10_per_μm_eV": 1.69, "direct_absorption_at_589_nm_per_μm": 30, "efficiency_of_an_ideal_solar_cell_0.5_μm_thick_by_direct_absorption_percent": 28.3}, "structure": {"cell": {"a": 3.931, "c": 7.462}, "sites": [["Ba", "1a", 0, 0, 0], ["Y", "1b", 0, 0, 0.5], ["Fe", "2h", 0.5, 0.5, 0.2726], ["O", "1c", 0.5, 0.5, 0], ["O", "4i", 0, 0.5, 0.3119]], "relaxed_in": "r²SCAN+U (U = 2.5 eV on Fe)", "starting_structure": "a calculated one from the Materials Project"}, "ground_state": {"method": "r²SCAN+U", "program": "dft", "energy_above_hull_meV_per_atom": 36, "magnetic_order": "antiferromagnetic"}, "notes_on_the_results": {"notes": ["Every transition is moved up by 0.62 eV, which makes the least direct gap 1.65 eV, as in HSE06. The band gap in HSE06 is 1.63 eV, and without phonons nothing is absorbed between the two.", "The transition across r²SCAN+U's least direct gap is weak: its Kane energy 2|p|²/m is 0.85 eV, as a mean over polarisations (0.00 across c and 2.6 along c). No transition at that point up to 3.0 eV higher has a mean Kane energy of 1 eV. But absorption is strong just above that gap, so the transition across the least direct gap doesn't describe the edge.", "Some polarisation reaches 1 per μm at 1.65 eV, and at 1.78 eV all of them do, a spread of 0.13 eV. By axis, it is first reached at 1.78 eV across c and 1.65 eV along c.", "Up to 9 eV, the mean ε₂, smoothed, has peaks of 16 at 1.9 eV, 0.51 at 3.4 eV, 2.6 at 4.3 eV and 7.0 at 5.3 eV.", "Light of 589 nm lies above the direct gap, so the index there is the real part of a complex one, which we haven't tested and which can change fast with the wavelength. The mean index doesn't rise from 656 nm to 486, where it is 3.25 and 1.47, so it has no Abbe number.", "The mean indices, the absorption, its onsets and the efficiency are from n and k averaged over the three principal polarisations, whose permittivities are the eigenvalues of the complex tensor. The electronic permittivity is the mean of those eigenvalues in the static limit, and so needn't be the mean index squared. At 589 nm the three polarisations have indices of 0.99, 2.30 and 2.30, and coefficients 4πk/λ of 90, 0.51 and 0.51 per μm. Where the polarisations differ much, a real film or powder can be far from their mean, depending on its grains' size and orientation. For the first polarisation, ε₁ is negative, and a flat face would reflect 82% of the light, so the coefficient says how fast light dies away inside the crystal, and not how much of a beam is absorbed. Strong transitions at lower photon energies push at least one polarisation's ε₁ near or below zero there. Local fields and those transitions' lifetimes would move and weaken that resonance, so the values at this wavelength are only rough.", "Sunlight (AM1.5G) offers 24.7 mA/cm² above the band gap of 1.63 eV, of which a film 500 nm thick on a mirror, with no reflection at its front, absorbs 23.2. With only the radiative loss of a perfect absorber with that gap, a film's efficiency would be 28.3%.", "The remaining notes are on the crystal's structure and ground state.", "Another structure of this formula, one from the Materials Project in space group Pmma, lies 17 meV per atom below the crystal.", "The lowest calculated mixture of competing phases rests on the fitted energy of Fe, with which that metal's compounds are usually off by 0.1 eV for each of its atoms, and seldom by over 0.3. Alloys and other metal-rich compounds of Fe are left out in r²SCAN+U, and one of them might lower the mixture."]}, "run_times": {"this_property": ["HSE06 single point with band energies (18 atoms, 32 k-points, bands at 4 k-points, spin-polarised): 2.2 min on 16 vCPUs (AMD EPYC).", "r²SCAN+U single point with independent-particle optics, 2 runs (18 atoms, 200 k-points, spin-polarised): 24 s (1 k-point for the optics, 64 empty bands) and 9.8 min (92 empty bands) on 16 vCPUs (AMD EPYC).", "Together these used 3.3 vCPU-hours."]}}